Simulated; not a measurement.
{"formula": "CaTaWO6", "space_group": "P4_2nm", "property": "orbital make-up of the electronic states", "method": {"name": "r²SCAN+U (U = 3 eV on W), with Löwdin's projections of the states", "program": "our DFT code", "known_error": "In our tests on eleven compounds of Cr to Ni, VASP's U, which acts on other orbitals than our DFT code's, gave the d states 1 to 9 points more of the valence edge, in one made the lowest empty state another band's, and moved the d states' centre up by up to 0.4 eV and the anion's p down by up to 0.6 in the five where those were compared, while another choice of orbitals often changes a share by 10 to 60% of itself."}, "notes": ["Our DFT code projects the states on free atoms' orbitals, made orthogonal by Löwdin's method, and our own script averages over energy, so counts and shares are approximate.", "A shell's centre is the mean energy of the middle 80% of its filled states, over all its element's atoms, and its marks are the means around their 10% and 90% points. Its count includes its share of the bonds, so a formally empty shell has one too.", "What a shell has below the lowest energy that is counted, as in the 2s bands of N, O and F, is left out, so its count can be short.", "Energies are from the valence-band top, and states are counted down to −12 eV. A shell may have gaps between its marks, so its centre is a mean and needn't be a level. Weight in a distant band can pull a mark far out, and the centre too.", "The U lowers the filled states of the shell that it acts on and raises the empty ones, so these figures depend on its size.", "The shares of the highest filled and the lowest empty state are means over any states that are degenerate with them. Those within 0.3 eV can differ, since a flatter band nearby can outweigh that state.", "The rest of the states lies in shells that aren't named, such as most elements' outer s, or in no orbital, as between the atoms. Most metals' empty p shells aren't projected on, so their neighbours' counts and shares take in part of that weight.", "The empty d shell of Ca is projected on for the shares, and not for the counts.", "The d shell of Ca is wide enough to take in part of the neighbours' states, so its weight in the filled states can be too high.", "These states are calculated without spin–orbit coupling, which would split Ta 5d and W 5d.", "The remaining notes are on the crystal's structure and ground state.", "The gap in r²SCAN+U may be too narrow, but a U on Mo or W can also open a gap in a crystal that is really a metal.", "The magnetic orders were compared without spin–orbit coupling, which is strong on W, and can change which is lowest.", "r²SCAN+U can choose the wrong magnetic order, or give one to a crystal that really has none.", "A U can give moments to a compound with one d electron that really has none, as it does the metal SrVO₃, and VO₂, whose ions really pair."], "caution": "The crystal's structure or ground state is in some doubt; see the notes after the results.", "values": {"filled_shells": {"Ta 5d": {"electrons_per_atom": 2.3, "centre_eV": -5.22, "lower_mark_eV": -6.9, "upper_mark_eV": -2.9}, "W 5d": {"electrons_per_atom": 3.2, "centre_eV": -4.8, "lower_mark_eV": -6.9, "upper_mark_eV": -0.2}, "O 2p": {"electrons_per_atom": 5.0, "centre_eV": -3.97, "lower_mark_eV": -6.4, "upper_mark_eV": -2.1}}, "shares_within_0.3_eV_of_the_valence_band_top_percent": {"W 5d": 54, "O 2p": 34, "Ta 5d": 8, "Ca 3d": 1, "the rest": 3}, "shares_within_0.3_eV_of_the_conduction_band_bottom_percent": {"W 5d": 49, "Ta 5d": 30, "O 2p": 17, "Ca 3d": 2, "the rest": 3}, "shares_of_the_highest_filled_state_percent": {"W 5d": 55, "O 2p": 36, "Ca 3d": 3, "Ta 5d": 2, "the rest": 3}, "shares_of_the_lowest_empty_state_percent": {"W 5d": 53, "Ta 5d": 25, "O 2p": 21, "the rest": 1}, "other_spins_edge_below_the_valence_band_top_eV": 1.33, "other_spins_edge_above_the_conduction_band_bottom_eV": 0.37, "top_and_bottom_have_opposite_spins": false}, "structure": {"cell": {"a": 4.826, "c": 9.645}, "sites": [["Ca", "2a", 0, 0, 0], ["Ta", "2a", 0, 0, 0.3391], ["W", "2a", 0, 0, 0.6684], ["O", "4c", 0.1754, 0.1754, 0.5031], ["O", "4c", 0.2176, 0.2176, 0.8145], ["O", "4c", 0.2226, 0.2226, 0.1936]], "relaxed_in": "r²SCAN+U (U = 3 eV on W)", "starting_structure": "a calculated one from the Alexandria database"}, "ground_state": {"method": "r²SCAN+U", "program": "our DFT code", "energy_above_hull_meV_per_atom": 93, "magnetic_order": "ferromagnetic"}, "notes_on_the_results": {"notes": ["The remaining notes are on the crystal's structure and ground state.", "The lowest calculated mixture of competing phases rests on the fitted energy of W, with which that metal's compounds are usually off by 0.1 eV for each of its atoms, and seldom by over 0.3. Alloys and other metal-rich compounds of W are left out in r²SCAN+U, and one of them might lower the mixture.", "The electrons with a U may settle in several states, and this is the lowest that a search found in this cell."]}, "run_times": {"this_property": ["Our DFT code, r²SCAN+U single point with density of states, 2 runs (18 atoms, 75 k-points, 864-point k-mesh for the density of states, spin-polarised): 51 to 55 s each on 16 vCPUs (AMD EPYC).", "Of these, the runs added for the analysis of the shells (methods run: r²SCAN+U) used 15 vCPU-minutes.", "Of these, the runs added for the analysis of the band edges (methods run: r²SCAN+U) used 14 vCPU-minutes.", "A calculation may also rest on runs that weren't added for it."]}}